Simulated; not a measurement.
{"title": "BH₂* → BH* + H*, at the two atoms of one dimer (Si–BH₂ and Si–H) on Si(001)-2×1, strained by +1.5% in its plane", "sort": "decomposition of an adsorbed fragment", "process": "epitaxy on Si from the vapour, or its doping, pretreatment or contamination", "equation": "BH₂* → BH* + H*", "surface": "Si(001)-2×1, strained by +1.5% in its plane: rows of dimers, eight to a cell. It is clean but for the reacting site. The site is the two atoms of one dimer (Si and Si), of which the first bears BH₂ and the second H. In the equation, * marks a group on the surface.", "series": [{"series": "decomposition of an adsorbed fragment, as the strain changes (reaction: BH₂* → BH* + H*; crystal: Si; face: (001)-2×1; cover of the other sites: none; other atom's group: H; at the two atoms of one dimer (Si–BH₂ and Si–H))", "what_changes": "the strain", "here": "strained by +1.5% in its plane"}, {"series": "decomposition of an adsorbed fragment, as the reaction changes (crystal: Si; face: (001)-2×1; cover of the other sites: none; site: the two atoms of one dimer; other atom's group: H; strain: strained by +1.5% in its plane)", "what_changes": "the reaction", "here": "BH₂* → BH* + H*, at the two atoms of one dimer (Si–BH₂ and Si–H)"}, {"series": "decomposition of an adsorbed fragment, as the crystal changes (reaction: BH₂* → BH* + H*; face: (001)-2×1; cover of the other sites: none; site: the two atoms of one dimer; other atom's group: H; strain: strained by +1.5% in its plane)", "what_changes": "the crystal", "here": "Si, at the two atoms of one dimer (Si–BH₂ and Si–H)"}], "method": {"slab": "The slab has 7 atomic layers, and was built, before its strain, at the bulk's r²SCAN+rVV10 lattice constants. Its lowest two layers are held, as is the underside's ending of H. The top's reconstruction and cover were chosen, and weren't tested against others. For this record DFT relaxed all but the 64 held atoms of the slab's 148 (BSi₁₁₂H₃₅), in a periodic cell of 15.61 by 15.61 Å at 90° (2.44 nm²) that is 22.5 Å high.", "dft": "Plane-wave PAW DFT in our DFT code, with a cutoff of 510 eV (around which the plane waves fade out), the single k-point (0.25, 0.25), Gaussian smearing of 0.02 eV and a dipole correction. Structures were converged on r²SCAN+rVV10's own forces, to 0.03 eV/Å unless a doubt says otherwise, by our optimiser, in which a learned potential only chooses the next point. Each energy is then a single point with a search for lower electronic states, magnetic ones included. The values in HSE06-D3(BJ), rev-vdW-DF2 and RPBE are such single points on r²SCAN+rVV10's structures, and not those methods' own minima or saddles. RPBE has no dispersion term, so can put a state that dispersion binds, as it does a large adsorbed molecule, far too high.", "search": "Paths were searched with the potential PET-MAD (PET-MAD-S 1.6, learned from r²SCAN without spin), with D3(BJ) added. From 13 choices of reacting atoms it relaxed 104 poses with the bonds half made, tried to climb from 16 of them to saddles, and drove the bonds from 10 other starts, and found 3 paths, repeats included. The choices were of these sorts: the group's H moves to a surface Si atom that is two bonds from its site, and its B atom bonds to a surface Si atom that is bonded to its site; the group's H moves to a surface Si atom that is two bonds from its site, and its B atom bonds to a surface Si atom that is two bonds from its site; the group's H moves to a surface Si atom that is two bonds from its site, and its B atom bonds to a surface Si atom that is three or more bonds from its site; the group's H moves to a surface Si atom that is three or more bonds from its site, and its B atom bonds to a surface Si atom that is bonded to its site; the group's H moves to a surface Si atom that is three or more bonds from its site, and its B atom bonds to a surface Si atom that is two bonds from its site; the group's H moves to a surface Si atom that is three or more bonds from its site, and its B atom bonds to a surface Si atom that is three or more bonds from its site. 2 of the lowest paths were then tried in DFT. The record gives one that runs downhill from the gas if there is one, and otherwise the lowest, preferring those without side reactions. Each saddle has a negative curvature in DFT, and was followed down on both sides. A lower path, or another reaction altogether, may exist.", "zero_point_terms": "They are harmonic, from the vibrations of 12 atoms at and around the reacting bonds, with all the others held. Each is for r²SCAN+rVV10's own states, and needn't suit a method whose value is between others.", "warnings": "The optimiser's points go through the program's interface for dynamics, which can warn of a trajectory's energy whenever the search jumps to an unrelated structure. A real change of electronic state at a given structure shows against its single point, and is then listed as a doubt."}, "known_errors": ["This sort of step missed our check against measurements. Against a barrier that we estimated from the measured lifetime of SiH₃ on Si(001) and an assumed prefactor, with zero-point terms added and the lowest of our mechanisms, r²SCAN+rVV10 was 0.34 eV too low (36% of its size). On the same structures the error was 0.34 eV (37%) in HSE06-D3(BJ), 0.53 eV (56%) in rev-vdW-DF2, 0.40 eV (43%) in RPBE.", "In 94 random steps of this kind, a second search with two to four times the tries found a path more than 0.1 eV lower, or one with no barrier, in 6, where barriers averaged 1.0 eV. Six slower ones hadn't ended, and neither search can find a mechanism that wasn't among its routes.", "On our structures, mostly of non-metals, VASP's single points repeated 133 of r²SCAN+rVV10's barriers to 0.008 eV on average (1% of their mean size), and 159 reaction energies to 0.012 eV (1%). A finer k-mesh moved such values by under 0.01 eV on average (under 1%), and by 0.17 eV at most.", "Energies are electronic ones, extrapolated to no smearing, with no zero-point, thermal or entropy terms and no spin–orbit coupling. They hold for this slab and coverage, and the slab's size wasn't varied for this case."], "doubts": ["Some of these results are doubtful; see the notes after them."], "reacting_bonds": {"site_and_mechanism": "the group's H moves to a surface Si atom that is three or more bonds from its site, and its B atom bonds to a surface Si atom that is two bonds from its site", "bonds_to_form": ["H147–Si10", "B146–Si15"], "bonds_to_break": ["B146–H147"]}, "outcome": "One saddle was found on the path.", "values": [{"quantity": "barrier"}, {"quantity": "reverse barrier"}, {"quantity": "reaction energy", "definition": "The energy of the path's end less that of the surface before the step. It's negative where the step releases energy. The product is the minimum in which this path ends, and may not be the lowest.", "eV": {"r²SCAN+rVV10": -0.75, "HSE06-D3(BJ)": -0.6, "rev-vdW-DF2": -0.4, "RPBE": -0.43}, "agreement": "The slab's 3 methods with dispersion agree on the sign, and span 0.35 eV, or 47% of r²SCAN+rVV10's value. RPBE, without dispersion, has the same sign as r²SCAN+rVV10.", "zero_point_term_to_add_eV": {"r²SCAN+rVV10": 0.01}}, {"quantity": "reaction energy to the lowest product found", "definition": "The same equation's energy, to the lowest product of a separate search over sites and conformers, which was built by rule and relaxed by DFT. No path to that product was calculated. This case's series take this value. Its route or site, before it relaxed: the group's B atom bridges to a Si atom of the next dimer along the row, and what it loses takes that dimer's other atom. In it Si15 is bonded to B146, Si16, Si31 and Si27; Si16 is bonded to H147, Si28, Si32 and Si15; B146 is bonded to H148, Si15, Si11 and Si27; H147 is bonded to Si16.", "eV": {"r²SCAN+rVV10": -0.85, "HSE06-D3(BJ)": -0.78, "rev-vdW-DF2": -0.71, "RPBE": -0.74}, "agreement": "The slab's 3 methods with dispersion agree on the sign, and span 0.14 eV, or 16% of r²SCAN+rVV10's value. RPBE, without dispersion, has the same sign as r²SCAN+rVV10."}], "notes": ["HSE06-D3(BJ)'s values are less sure, since the program warned of the surface before the step, the saddle and the path's end (dispersion reference change)."], "states": {"about": "All of these are r²SCAN+rVV10's, unless a key names another method. An atom's number is its place in the cell, and a bonded neighbour is any atom within about 1.3 times the sum of the covalent radii, which at a saddle can be a mere contact. Energies count from the surface before the step, with any arriving gas far away. An imaginary wavenumber is from DFT's curvature along a direction that the optimiser's model gave, so its size is a lower limit. Stiff vibrations are the harmonic ones above 1300 cm⁻¹, of the atoms around the reacting bonds alone. Bader's charges are left out where their basins were doubtful, and on a slab with covalent bonds between like atoms, where their signs can mislead. Löwdin's are on another scale, and are too positive by the electrons that their orbitals miss, as their mean shows. Atoms' moments are Hirshfeld's. A slab's gap and edges are those of the whole thin slab at its k-points, surface states and underside included, so they aren't the material's own. Those points omit Γ, so they can overstate even the slab's gap, and serve only to compare states. The dipole is the whole cell's, and is positive where its positive end is on top.", "in_order": [{"state": "the surface before the step", "is": "a minimum", "energy_eV": 0.0, "lengths_Å": {"H147–Si10": 4.07, "B146–Si15": 2.3, "B146–H147": 1.2}, "stiff_vibrations_per_cm": [2387, 2595], "bonded_neighbours_Å": {"Si10": "Si9 2.33, Si22 2.39, Si26 2.39", "Si15": "B146 2.30, Si16 2.36, Si27 2.39, Si31 2.40", "B146": "H147 1.20, H148 1.22, Si11 2.04, Si27 2.12, Si15 2.30", "H147": "B146 1.20"}, "loewdin_charges_e": {"Si10": -0.12, "Si15": 0.37, "B146": -0.57, "H147": 0.09, "mean of all atoms": 0.04}, "gap_eV": {"r²SCAN+rVV10": 0.35, "HSE06-D3(BJ)": 0.68}, "band_edges_from_the_vacuum_eV": {"r²SCAN+rVV10": {"highest_filled": -5.13, "lowest_empty": -4.78}, "HSE06-D3(BJ)": {"highest_filled": -5.27, "lowest_empty": -4.58}}, "dipole_e_Å": -0.3}, {"state": "the path's start", "is": "a minimum", "energy_eV": 0.3, "lengths_Å": {"H147–Si10": 3.67, "B146–Si15": 3.5, "B146–H147": 1.2}, "other_bonds_since_the_reactants": "Si27–B146 parted"}, {"state": "the saddle", "is": "a saddle", "energy_eV": 1.85, "lengths_Å": {"H147–Si10": 1.68, "B146–Si15": 3.65, "B146–H147": 1.85}, "angles_deg": {"B146–H147–Si10": 151, "H147–B146–Si15": 135}, "imaginary_wavenumber_per_cm": 1112, "stiff_vibrations_per_cm": [2650], "bonded_neighbours_Å": {"Si10": "H147 1.68, Si26 2.34, Si22 2.35, Si9 2.50", "Si15": "Si16 2.31, Si31 2.38, Si27 2.40", "B146": "H148 1.19, Si11 1.93", "H147": "Si10 1.68"}, "loewdin_charges_e": {"Si10": 0.12, "Si15": -0.12, "B146": -0.27, "H147": -0.02, "mean of all atoms": 0.04}, "moments_muB": {"cell": -2.0, "Si9": -0.61, "B146": -0.34, "Si10": -0.25}, "gap_eV": {"r²SCAN+rVV10": 0.46, "HSE06-D3(BJ)": 0.77}, "dipole_e_Å": -0.21, "other_bonds_since_the_reactants": "Si27–B146 parted"}, {"state": "the path's end", "is": "a minimum", "energy_eV": -0.75, "lengths_Å": {"H147–Si10": 1.49, "B146–Si15": 2.0, "B146–H147": 4.64}, "stiff_vibrations_per_cm": [2172, 2558], "bonded_neighbours_Å": {"Si10": "H147 1.49, Si22 2.37, Si26 2.37, Si9 2.39", "Si15": "B146 2.00, Si16 2.37, Si31 2.43, Si27 2.45", "B146": "H148 1.20, Si15 2.00, Si11 2.01, Si27 2.13", "H147": "Si10 1.49"}, "loewdin_charges_e": {"Si10": 0.18, "Si15": 0.25, "B146": -0.56, "H147": -0.04, "mean of all atoms": 0.04}, "moments_muB": {"cell": 0.0, "Si9": -0.55, "Si16": 0.54, "Si3": 0.17, "Si4": -0.15}, "gap_eV": {"r²SCAN+rVV10": 0.53, "HSE06-D3(BJ)": 0.83}, "dipole_e_Å": -0.2}]}, "structures": {"about": "Positions in Å of the reacting groups and the atoms that hold them, with the vacuum along +z. The slab is periodic in its plane, so two bonded atoms may be printed a cell apart. The minima and saddles are r²SCAN+rVV10's.", "the path's start": "Si9 0.75 7.80 14.63; Si10 3.05 7.80 14.77; Si11 8.51 7.76 14.88; Si15 8.46 11.70 15.05; Si16 10.68 11.74 14.42; Si22 3.80 5.87 13.67; Si26 3.80 9.74 13.68; Si27 7.93 9.80 13.70; Si31 7.91 13.58 13.70; B146 7.51 8.59 16.34; H147 6.31 8.52 16.31; H148 8.03 9.27 17.17", "the saddle": "Si9 0.97 7.82 14.86; Si10 3.46 7.84 14.85; Si11 8.27 7.69 14.89; Si15 8.44 11.70 15.06; Si16 10.65 11.73 14.43; Si22 3.84 5.88 13.61; Si26 3.80 9.77 13.56; Si27 7.82 9.82 13.71; Si31 7.90 13.57 13.70; B146 6.72 8.53 15.65; H147 4.95 7.97 15.62; H148 6.47 9.48 16.32", "the path's end": "Si9 0.72 7.81 14.75; Si10 3.10 7.81 14.88; Si11 8.59 8.00 14.92; Si15 8.63 11.46 14.94; Si16 10.99 11.66 14.77; Si22 3.79 5.89 13.67; Si26 3.81 9.72 13.66; Si27 7.90 9.73 13.37; Si31 7.88 13.48 13.82; B146 7.77 9.74 15.49; H147 3.63 7.82 16.28; H148 6.59 9.76 15.71"}, "notes_on_the_results": {"doubts": ["As relaxed, the surface differs from the surface as it was built and described: it has gained 1 Si–B bond.", "In at least one state a bare dimer is flat, with opposed spins, where the clean face's are buckled. ", "The program warned of the lowest product in HSE06-D3(BJ) (dispersion reference change).", "By the path's start, Si27–B146 parted too. The equation doesn't show that, and the energies include it.", "The total spin changes between the path's start and the saddle. The crossing between the spin states wasn't calculated, and may lie higher or slow the step.", "The total spin changes between the saddle and the path's end. The crossing between the spin states wasn't calculated, and may lie higher or slow the step."]}, "run_times": ["relaxations with the learned potential PET-MAD and D3(BJ) (148 atoms): 141 s on 8 vCPUs (AMD EPYC).", "r²SCAN+rVV10 relaxation in our DFT code, with the learned potential PET-MAD choosing the steps, 12 runs (148 atoms): 65 to 815 s each on 16 vCPUs (AMD EPYC, Intel Xeon).", "r²SCAN+rVV10 single point in our DFT code, with a search for lower electronic states, 19 runs (148 atoms): 166 to 1,533 s each on 16 vCPUs (AMD EPYC, Intel Xeon).", "search for the step's paths with the learned potential PET-MAD and D3(BJ) (148 atoms): 2,941 s on 16 vCPUs (AMD EPYC).", "r²SCAN+rVV10 search for saddles and their ends in our DFT code, with the learned potential PET-MAD choosing the steps, 2 runs (148 atoms): 1,643 to 6,224 s each on 16 vCPUs (AMD EPYC, Intel Xeon).", "rev-vdW-DF2 single point in our DFT code, with a search for lower electronic states, 2 runs (148 atoms): 57 to 174 s each on 16 vCPUs (AMD EPYC, Intel Xeon).", "RPBE single point in our DFT code, with a search for lower electronic states, 2 runs (148 atoms): 79 to 106 s each on 16 vCPUs (AMD EPYC).", "HSE06-D3(BJ) single point in our DFT code, with a search for lower electronic states (148 atoms): 21 s on one H200.", "rev-vdW-DF2 single points on 2 structures in our DFT code, with a search for lower electronic states (148 atoms): 275 s on 16 vCPUs (AMD EPYC).", "RPBE single points on 2 structures in our DFT code, with a search for lower electronic states (148 atoms): 304 s on 16 vCPUs (AMD EPYC).", "HSE06-D3(BJ) single points on 2 structures in our DFT code, with a search for lower electronic states (148 atoms): 48 s on one H200.", "r²SCAN+rVV10 force constants by finite differences in our DFT code, 3 runs (148 atoms): 616 to 7,614 s each on 16 vCPUs (AMD EPYC, Intel Xeon).", "search for the lowest product with the learned potential PET-MAD and D3(BJ) (148 atoms): 510 s on 16 vCPUs (Intel Xeon).", "HSE06-D3(BJ) single point in our DFT code, with a search for lower electronic states (148 atoms): 903 s on 16 vCPUs (AMD EPYC)."]}